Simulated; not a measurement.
{"formula": "NaLiVBr6", "space_group": "C2", "property": "relaxed structure and formation energy", "method": {"name": "r²SCAN+U+rVV10 (U = 1 eV on V)", "program": "dft", "known_error": "On oxides and halides with a U in our tests, it missed measured formation enthalpies by 0.03 eV per atom and volumes by 2% on average. Its competing phases and elements may have used any of our builds. Put on one zero, their energies agreed within 0.13 meV per atom in nine of ten, but about one magnetic run in fifty ended in another state."}, "notes": ["A learned potential took the relaxation's first steps, and DFT finished it. No distortion of lower symmetry was looked for, except any that an order of spins or orbitals brings, so the crystal may be unstable against one.", "The hull is built from a list of measured and predicted phases of these elements, in the same method. Most of those were relaxed by a learned potential and then loosely by DFT, which in a few left the potential's cell as it was.", "The energies of the metals with a U, and of O₂, F₂ and Cl₂, each have a shift that is fitted to measured formation enthalpies.", "A label such as Br1 counts that element's sites, in the structure's order.", "The crystal's structure is within 0.1 Å of space group P312.", "The formation energy is relative to bcc Na, bcc Li, V's fitted energy and solid Br₂.", "Our list of phases has no other structure of this formula, so none was compared.", "In our tests on five chlorides and bromides, the gap in r²SCAN with a U was up to 1.5 eV too narrow.", "r²SCAN+U+rVV10 can choose the wrong magnetic order, or give one to a crystal that really has none.", "A U can give moments to a compound with one d electron that really has none, as it does the metal SrVO₃, and VO₂, whose ions really pair.", "With a U, an order of the d orbitals can distort a crystal far more than it really does."], "caution": "Some of these results are doubtful; see the notes after them.", "structure": {"cell": {"a": 6.639, "b": 11.47, "c": 6.242, "beta": 90.42}, "sites": [["Na", "2a", 0, 0, 0], ["Li", "2b", 0, 0.668, 0.5], ["V", "2b", 0, 0.3332, 0.5], ["Br", "4c", 0.14, 0.4916, 0.7311], ["Br", "4c", 0.1652, 0.1873, 0.7317], ["Br", "4c", 0.193, 0.827, 0.7296]], "relaxed_in": "r²SCAN+U+rVV10 (U = 1 eV on V)", "before_relaxation": {"source": "a calculated one from the Alexandria database", "space_group": "P312", "cell": {"a": 6.764, "c": 6.441}, "sites": [["Na", "1a", 0, 0, 0], ["Li", "1d", "1/3", "2/3", 0.5], ["V", "1f", "2/3", "1/3", 0.5], ["Br", "6l", 0.3746, 0.0228, 0.7244]]}}, "values": {"formation_energy_eV_per_atom": -1.192, "energy_above_hull_meV_per_atom": 59, "band_gap_eV": 0.45, "gap_is_direct": false, "least_direct_gap_eV": 0.53, "density_g_per_cm3": 3.91, "volume_Å3_per_atom": 26.41, "magnetic_order": "ferromagnetic", "kind_of_order_is_decided_in_this_method": false, "net_moment_μB_per_formula_unit": 1.0, "dimensions_of_bonding": 3, "is_polar": false, "nearest_neighbours_Å": {"V–Br": 2.46, "Li–Br": 2.65, "Na–Br": 2.91}, "neighbours": {"Na": "6 Br (4 at 2.91 and 2 at 2.94 Å) [NaBr₆ octahedron, angles 86 to 94°]", "Li": "6 Br (4 at 2.65 and 2 at 2.67 Å) [LiBr₆ octahedron, angles 80 to 94°]", "V": "6 Br (2 at 2.46 and 4 at 2.50 Å) [VBr₆ octahedron, angles 87 to 94°]", "Br1": "1 V at 2.50 Å, 1 Li at 2.65 Å and 1 Na at 2.91 Å", "Br2": "1 V at 2.46 Å, 1 Li at 2.67 Å and 1 Na at 2.94 Å", "Br3": "1 V at 2.50 Å, 1 Li at 2.65 Å and 1 Na at 2.91 Å"}, "shortest_distances_of_other_pairs_Å": {"Li–V": 3.82}, "lowest_mixture_of_other_formulas": [{"formula": "VBr3", "space_group": "P-1", "share_of_atoms": 0.444, "formation_energy_eV_per_atom": -1.048, "structure_is_by_analogy": true}, {"formula": "LiBr", "space_group": "Fm-3m", "share_of_atoms": 0.222, "formation_energy_eV_per_atom": -1.736, "structure_is_from": "the Materials Project"}, {"formula": "NaBr", "space_group": "Fm-3m", "share_of_atoms": 0.222, "formation_energy_eV_per_atom": -1.8, "structure_is_from": "the Materials Project"}, {"formula": "Br2", "share_of_atoms": 0.111}], "energy_above_that_mixture_meV_per_atom": 59}, "notes_on_the_results": {"notes": ["The crystal's relaxation began in space group P312 with 9 atoms in the primitive cell, and didn't keep that symmetry.", "Through its 6 Br, Na shares corners with 6 Li and 6 V. Through its 6 Br, Li shares edges with 3 V, and corners with 6 Na. Through its 6 Br, V shares edges with 3 Li, and corners with 6 Na.", "The magnetic order is undecided, since the lowest states are too close to rank with confidence.", "The gap depends on the order: in r²SCAN+U+rVV10 and on the same k-points, another state, with opposed spins and no net moment, has a gap that is 0.23 eV wider.", "Occupations of the d shells' natural orbitals, out of 1 for each spin, with U = 1 eV on V: V, majority 0.99, 0.46, 0.42, 0.25, 0.23 and minority 0.35, 0.34, 0.15, 0.14, 0.09.", "The electrons with a U may settle in several states, and this is the lowest that a search found in this cell. The orbitals with a U have less symmetry than the starting structure, and the atoms were free to follow.", "The band gap is indirect, from the zone-boundary point k = (0, 1, 0) to Γ. Both edges of the gap belong to the majority spin. The least direct gap within one spin lies at the zone-boundary point k = (0, 1, 0). Here k is in the reciprocal axes of the conventional cell."]}, "run_times": {"relaxation_and_ground_state": ["The learned potential PET-OMat, first guess at the structure, which DFT may not use (9 atoms): 8 s on 4 vCPUs (AMD EPYC).", "r²SCAN+U+rVV10 single point (9 atoms, 4×4×4 k-mesh, spin-polarised): 59 s on 4 vCPUs (Intel Xeon).", "r²SCAN+U+rVV10 search for the lowest filling of the orbitals, 3 runs (9 atoms, 12 k-points, spin-polarised, light settings): 11 s to 3.7 min each on 4 vCPUs (Intel Xeon), summing to 6.8 min.", "r²SCAN+U+rVV10 single point, 10 runs (9 atoms): from 8 s (3×3×3 k-mesh, spin-polarised, light settings) to 38 s (45 k-points, spin-polarised) on 4 vCPUs (Intel Xeon), summing to 3.9 min.", "r²SCAN+U+rVV10 single point, 11 runs (spin-polarised): from 5 s (9 atoms, 96 k-points, light settings) to 53 s (36 atoms, 24 k-points, light settings) on 16 vCPUs, summing to 3.4 min.", "r²SCAN+U+rVV10 relaxation, 6 runs (spin-polarised): from 16 s (9 atoms, 96 k-points, 6 steps) to 97 s (9 atoms, 90 k-points, 7 steps) on 16 vCPUs (Intel Xeon), summing to 3.4 min.", "r²SCAN+U+rVV10 single point with band energies, 2 runs (9 atoms, 192 k-points, spin-polarised): 16 s (bands at 20 k-points) and 40 s (bands at 165 k-points) on 16 vCPUs (Intel Xeon).", "Together these used 2.8 vCPU-hours."]}}